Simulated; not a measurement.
{"formula": "YSbBr6", "space_group": "C2", "property": "relaxed structure and formation energy", "method": {"name": "r²SCAN+rVV10", "program": "dft", "known_error": "On layered crystals in our tests, it missed measured formation enthalpies by 0.08 eV per atom and volumes by 1.9% on average. Its competing phases and elements may have used any of our builds. Put on one zero, their energies agreed within 0.13 meV per atom in nine of ten, but about one magnetic run in fifty ended in another state."}, "notes": ["A learned potential took the relaxation's first steps, and DFT finished it. No distortion of lower symmetry was looked for, except any that an order of spins or orbitals brings, so the crystal may be unstable against one.", "The values with spin–orbit coupling rest on a further run, with no atom moved. All the others leave it out.", "The hull is built from a list of measured and predicted phases of these elements, in the same method. Most of those were relaxed by a learned potential and then loosely by DFT, which in a few left the potential's cell as it was.", "In our tests the cohesive energies of 22 transition metals missed by 0.4 eV per atom on average, and a compound carries its elements' errors in proportion.", "A label such as Br1 counts that element's sites, in the structure's order.", "Through its 6 Br, Y shares edges with 3 Sb. Through its 6 Br, Sb shares edges with 3 Y.", "Our list of phases has no other structure of this formula, so none was compared.", "The gap of a halide in r²SCAN+rVV10 is typically 25 to 35% too narrow, by our tests.", "With spin–orbit coupling a gap in r²SCAN+rVV10 is usually too narrow, so it needn't be nearer the real one than the gap without."], "structure": {"cell": {"a": 7.051, "b": 12.199, "c": 6.752, "beta": 110.18}, "sites": [["Y", "2a", 0, 0, 0], ["Sb", "2a", 0, 0.3328, 0], ["Br", "4c", 0.236, 0.1654, 0.2552], ["Br", "4c", 0.2452, 0.995, 0.7507], ["Br", "4c", 0.2468, 0.3388, 0.7505]], "relaxed_in": "r²SCAN+rVV10", "before_relaxation": {"source": "a calculated one from the Open Quantum Materials Database", "space_group": "C2", "cell": {"a": 7.111, "b": 12.35, "c": 6.94, "beta": 110.6}, "sites": [["Y", "2a", 0, 0, 0], ["Sb", "2a", 0, 0.3324, 0], ["Br", "4c", 0.2377, 0.1653, 0.2463], ["Br", "4c", 0.2379, 0.9908, 0.7518], ["Br", "4c", 0.2407, 0.3426, 0.7522]]}}, "values": {"formation_energy_eV_per_atom": -1.388, "energy_above_hull_meV_per_atom": 9, "cohesive_energy_eV_per_atom": 3.39, "band_gap_eV": 3.28, "gap_is_direct": false, "least_direct_gap_eV": 3.36, "density_g_per_cm3": 4.2, "volume_Å3_per_atom": 34.07, "magnetic_order": "none", "formation_energy_with_spin_orbit_eV_per_atom": -1.38, "band_gap_with_spin_orbit_eV": 3.03, "least_direct_gap_with_spin_orbit_eV": 3.09, "dimensions_of_bonding": 2, "is_polar": true, "nearest_neighbours_Å": {"Y–Br": 2.8, "Sb–Br": 2.81}, "neighbours": {"Y": "6 Br at 2.80 Å [YBr₆ octahedron]", "Sb": "6 Br (4 at 2.81 and 2 at 2.82 Å) [SbBr₆ octahedron]", "Br1": "1 Y at 2.80 Å and 1 Sb at 2.82 Å", "Br2": "1 Y at 2.80 Å and 1 Sb at 2.81 Å", "Br3": "1 Y at 2.80 Å and 1 Sb at 2.81 Å"}, "lowest_mixture_of_other_formulas": [{"formula": "SbBr3", "space_group": "Pnma", "share_of_atoms": 0.5, "formation_energy_eV_per_atom": -0.663, "structure_is_from": "the Materials Project"}, {"formula": "YBr3", "space_group": "C2/m", "share_of_atoms": 0.5, "formation_energy_eV_per_atom": -2.13, "structure_is_from": "the Materials Project"}], "energy_above_that_mixture_meV_per_atom": 9}, "notes_on_the_results": {"notes": ["The strongest bonds, judged by their lengths, form layers, and the shortest contact between those is Br–Br at 3.90 Å.", "The formation energy is relative to hcp Y (ferromagnetic in r²SCAN+rVV10, unlike the real metal; the moments lower that metal by about 40 meV per Y atom), rhombohedral Sb and solid Br₂.", "No moments survive from a start with parallel spins.", "The band gap is indirect, from a point near k = (0.24, 0, 0.27) to the zone-boundary point k = (0.5, 0.5, −0.5). The least direct gap lies at a point near k = (0.24, 0, 0.27). Here k is in the reciprocal axes of the conventional cell."]}, "run_times": {"relaxation_and_ground_state": ["The learned potential PET-MAD, first guess at the structure, which DFT may not use (8 atoms): 11 s on 4 vCPUs (AMD EPYC).", "r²SCAN+rVV10 single point, 2 runs (8 atoms): 7 s (3×3×3 k-mesh) and 18 s (36 k-points, spin-polarised) on 4 vCPUs (AMD EPYC).", "r²SCAN+rVV10 relaxation (8 atoms, 36 k-points, 6 steps): 18 s on 4 vCPUs (AMD EPYC).", "r²SCAN+rVV10 relaxation (8 atoms, 135 k-points, 2 steps): 6 s on 16 vCPUs (AMD EPYC).", "r²SCAN+rVV10 single point with band energies (8 atoms, 36 k-points, bands at 97 k-points): 10 s on 16 vCPUs (AMD EPYC).", "r²SCAN+rVV10 single point with band energies, 2 runs (8 atoms, 36 k-points): 12 s (bands at 34 k-points) and 16 s (bands at 42 k-points) on 4 vCPUs (AMD EPYC).", "r²SCAN+rVV10+SOC single point with band energies, 2 runs (8 atoms, 3×3×3 k-mesh): 9 s (bands at 12 k-points) and 10 s (with a search for the band edges over many further k-points) on 16 vCPUs (AMD EPYC).", "Together these used 15 vCPU-minutes."]}}